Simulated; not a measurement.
{"material": "amorphous Ge₂₆Te₃₉Se₃₅", "family": "selector and phase-change alloys", "design": {"base": "Te", "second": "Ge", "second_percent": 26, "third": "Se", "third_percent": 35, "fourth": null, "fourth_percent": 0}, "nominal_atomic_percent": {"Ge": 26.0, "Se": 35.0, "Te": 39.0}, "method": "One cell of this glass, which learned potentials quenched from the melt and DFT then relaxed. One cell's values scatter about the glass's. The melts were cooled under a load, which was chosen to bring six trial glasses near their measured densities. So fast a quench leaves more disorder than a real glass has, and the composition may really crystallise or unmix. VASP then calculated the cells in r²SCAN+rVV10 at one k-point, without spin. A cell counts as relaxed if no force is over 0.15 eV/Å. A learned potential proposes how the ions follow a strain or a field, and directions in which it slides are pinned. That can leave one cell's modulus a fifth too high. The moduli are Voigt's averages, an upper bound. Neighbours are counted within 0.4 Å of the sum of their covalent radii but not across four-membered rings, and their means are over the atoms. The mean bond length averages each kind of bond's median. The formation energy is from the elements' crystals and molecules, whose runs had their own cutoff and k-meshes, with no correction. The electrons' responses are plain r²SCAN's. The spectrum is of independent electrons on a finer mesh, with the empty bands raised by HSE06's shift. Tauc's line is fitted where α is 100,000 to 400,000 per cm. The index is at 1550 nm, from that spectrum alone. The index leaves out the defects' absorption, below the Tauc gap or under 0.25 eV in r²SCAN. A nearly gapless cell's index can be a fifth from the others'.", "check_against_measurements": {"summary": "Against measurements on chalcogenide films and glasses, this method's mean error, and its root-mean-square error in a change, were: density 3% low and 4% (32 cases, and 1 with no value); Young's modulus 14% low and 20% (32 cases); index 7% high and 11% (18 cases); dielectric constant κ 4% high and 24% (8 cases, and 2 with no value); Tauc gap 22% low and 29% (27 cases). Over amorphous materials of all sorts, they were 1% high and 2% for 50 bond lengths, and 1% high and 13% for 53 coordination numbers. Between like materials the Tauc gap did no better than predicting no change. There were too few cases to judge dielectric constant κ. No formation energy or thermal conductivity was compared.", "properties": {"density": {"bar": "met", "least_change_taken_as_resolved": "10%"}, "Young's modulus": {"bar": "missed, with an error in a change of 20%, against a bar of 13% and 44% for predicting no change", "least_change_taken_as_resolved": "22%"}, "refractive index": {"bar": "missed, with an error in a change of 11%, against a bar of 3.5% and 22% for predicting no change", "least_change_taken_as_resolved": "13%"}, "mean bond length": {"bar": "missed, with an error in a change of 2.7% among films, against a bar of 2% and 22% for predicting no change", "least_change_taken_as_resolved": "4%"}, "mean coordination number": {"bar": "missed, with an error in a change of 13% (15% among films), against a bar of 10% and 69% for predicting no change", "least_change_taken_as_resolved": "17%"}}, "failed": {"Tauc gap, between like materials": "an error in a change of 29%, against a bar of 9% and 24% for predicting no change"}}, "atoms_in_the_cell": {"Ge": 26, "Se": 35, "Te": 39}, "density_g_per_cm3": 4.776, "youngs_modulus_gpa": 18.247, "mean_coordination": 2.54, "mean_bond_length_angstrom": 2.522, "formation_energy_ev_per_atom": -0.069, "refractive_index": 3.144, "tauc_gap_ev": 0.934, "bulk_modulus_gpa": 12.365, "shear_modulus_gpa": 7.275, "hse06_gap_between_levels_at_gamma_ev": 1.086, "failures": ["It gave no response to a field. The electrons didn't reach self-consistency."], "structure_from_the_learned_potential": {"cubic_cell_side_angstrom": 14.912, "positions_angstrom": {"Ge": [[5.768, 0.156, 6.127], [10.476, 9.648, 3.452], [5.254, 11.007, 10.765], [13.524, 10.894, 5.104], [8.589, 7.156, 10.58], [9.777, 4.193, 12.368], [7.538, 7.68, 2.869], [2.198, 4.115, 1.499], [12.417, 6.465, 10.441], [3.898, 6.681, 1.939], [0.855, 2.034, 14.191], [10.242, 6.758, 5.416], [2.318, 6.319, 7.648], [10.202, 13.108, 10.958], [0.793, 2.514, 7.97], [3.851, 12.358, 7.635], [12.135, 12.275, 7.721], [14.005, 2.403, 0.972], [1.772, 9.139, 0.828], [0.913, 2.117, 11.082], [5.3, 7.419, 9.09], [4.651, 11.204, 14.523], [14.195, 10.991, 14.155], [7.227, 11.41, 2.244], [1.902, 10.159, 6.835], [7.777, 1.087, 11.17]], "Se": [[3.937, 9.083, 10.251], [2.683, 1.885, 0.826], [1.707, 11.847, 8.544], [9.621, 8.164, 1.748], [9.544, 1.813, 12.566], [2.49, 1.576, 9.377], [6.136, 6.841, 1.124], [0.792, 11.292, 1.074], [12.853, 9.499, 3.292], [2.862, 5.839, 14.864], [14.608, 7.205, 11.073], [7.464, 13.461, 5.896], [7.536, 7.835, 8.533], [10.258, 5.634, 7.501], [6.998, 10.866, 14.861], [3.58, 4.756, 3.318], [0.775, 8.068, 7.093], [13.091, 10.11, 7.332], [0.752, 10.874, 12.28], [3.57, 9.105, 14.182], [2.674, 8.462, 2.924], [8.643, 4.785, 10.39], [0.618, 0.289, 12.593], [1.38, 3.817, 12.681], [4.979, 5.364, 10.242], [5.535, 12.837, 9.201], [4.264, 10.262, 6.604], [13.098, 8.924, 14.596], [14.797, 4.378, 2.014], [3.595, 14.128, 6.035], [4.489, 6.858, 6.898], [4.263, 12.376, 12.48], [14.087, 2.975, 9.673], [0.177, 7.63, 14.775], [9.858, 9.089, 5.668]], "Te": [[12.763, 5.834, 7.947], [11.571, 2.635, 0.209], [1.447, 4.298, 6.213], [5.338, 1.939, 11.62], [5.895, 3.559, 13.744], [7.244, 7.913, 12.646], [8.497, 1.51, 8.712], [14.429, 9.695, 10.443], [7.664, 10.387, 11.537], [10.82, 8.507, 10.47], [8.002, 5.745, 4.536], [12.191, 13.102, 5.225], [12.536, 12.959, 14.329], [6.002, 13.711, 2.525], [14.013, 0.206, 2.4], [2.446, 5.877, 10.243], [12.178, 2.215, 6.451], [5.806, 1.834, 8.148], [8.67, 4.961, 14.63], [1.121, 11.224, 4.606], [6.334, 9.696, 3.958], [12.57, 6.176, 4.338], [11.196, 11.281, 12.545], [13.633, 13.599, 9.435], [9.711, 0.675, 2.992], [7.88, 13.576, 12.046], [12.317, 4.662, 12.322], [11.053, 5.259, 1.198], [9.704, 12.013, 2.729], [14.666, 0.571, 6.449], [3.634, 12.762, 1.467], [11.739, 3.514, 4.097], [9.718, 12.064, 8.623], [6.075, 2.362, 4.756], [7.524, 2.568, 2.353], [6.363, 1.124, 0.323], [9.327, 0.343, 5.673], [1.118, 1.089, 4.025], [11.671, 0.311, 10.596]]}}, "structure_relaxed_by_dft": {"cubic_cell_side_angstrom": 14.959, "positions_angstrom": {"Ge": [[5.934, 14.772, 5.963], [10.564, 9.78, 3.328], [5.282, 10.972, 10.723], [13.547, 10.817, 5.142], [8.649, 7.208, 10.624], [9.92, 4.235, 12.351], [7.513, 7.864, 2.879], [2.293, 4.167, 1.669], [12.468, 6.537, 10.437], [3.977, 6.759, 1.997], [0.834, 2.186, 14.379], [10.121, 7.048, 5.466], [2.263, 6.191, 7.786], [10.251, 13.137, 11.052], [0.778, 2.335, 8.026], [3.965, 12.175, 7.507], [12.174, 12.23, 7.749], [14.092, 2.542, 1.168], [1.82, 9.19, 0.859], [0.853, 2.251, 11.218], [5.264, 7.354, 9.214], [4.704, 11.262, 14.502], [14.35, 11.033, 14.13], [7.368, 11.597, 2.096], [1.941, 9.978, 6.902], [7.874, 1.257, 10.968]], "Se": [[3.931, 9.036, 10.363], [2.764, 1.99, 0.845], [1.85, 11.727, 8.544], [9.596, 8.281, 1.696], [9.598, 1.864, 12.502], [2.524, 1.798, 9.598], [6.181, 6.974, 1.117], [0.853, 11.348, 1.051], [12.919, 9.436, 3.284], [2.884, 5.877, 0.069], [14.639, 7.398, 11.008], [7.563, 13.169, 5.816], [7.49, 7.831, 8.599], [10.132, 6.033, 7.613], [7.068, 10.971, 14.779], [3.76, 4.831, 3.414], [0.737, 7.951, 7.197], [13.065, 10.031, 7.355], [0.849, 10.899, 12.259], [3.595, 9.155, 14.231], [2.713, 8.518, 2.985], [8.759, 4.836, 10.393], [0.588, 0.445, 12.786], [1.223, 3.972, 12.828], [4.916, 5.332, 10.406], [5.655, 12.684, 9.074], [4.297, 9.992, 6.594], [13.206, 9.003, 14.545], [0.006, 4.417, 2.333], [3.766, 13.827, 5.774], [4.449, 6.665, 7.036], [4.304, 12.37, 12.421], [14.071, 2.872, 9.702], [0.22, 7.686, 14.825], [9.817, 9.424, 5.542]], "Te": [[12.642, 5.737, 7.938], [11.677, 2.864, 0.301], [1.244, 4.262, 6.341], [5.393, 1.88, 11.703], [5.986, 3.695, 13.638], [7.4, 7.994, 12.748], [8.434, 1.792, 8.447], [14.342, 9.925, 10.458], [7.721, 10.426, 11.475], [10.874, 8.566, 10.653], [7.906, 5.978, 4.608], [12.169, 12.996, 5.239], [12.719, 13.034, 14.341], [6.15, 13.892, 2.308], [13.95, 0.408, 2.638], [2.402, 5.97, 10.401], [11.579, 2.266, 6.64], [5.68, 1.352, 8.065], [8.763, 5.111, 14.54], [1.115, 11.059, 4.677], [6.393, 9.994, 3.857], [12.313, 6.108, 4.376], [10.796, 11.538, 13.094], [13.724, 13.43, 9.521], [9.426, 0.323, 2.899], [7.827, 13.768, 11.794], [12.449, 4.732, 12.346], [11.031, 5.479, 1.197], [9.948, 12.099, 2.26], [0.197, 0.217, 6.62], [3.753, 12.786, 1.452], [11.222, 3.559, 4.247], [9.782, 12.126, 8.689], [6.102, 2.202, 4.831], [7.636, 2.605, 2.435], [6.534, 1.321, 0.197], [9.471, 0.3, 5.691], [1.266, 0.774, 4.137], [11.859, 0.184, 10.677]]}}, "run_times": ["melt and quench on a learned NEP in LAMMPS, and an anneal on PET-MAD-S 1.6, 6 runs (100 atoms): 1,046 to 1,864 s each on 4 vCPUs (AMD EPYC).", "r²SCAN+rVV10 relaxation in VASP, 6 runs (100 atoms): 862 to 1,329 s each on 16 vCPUs (AMD EPYC, Intel Xeon).", "r²SCAN response to a field in VASP, with no result, 3 runs: 167 to 11,402 s each on 16 vCPUs (AMD EPYC, Intel Xeon).", "r²SCAN+rVV10 elastic constants in VASP, 6 runs (100 atoms): 848 to 1,336 s each on 16 vCPUs (AMD EPYC, Intel Xeon).", "HSE06 levels in VASP, 4 runs (100 atoms): 193 to 292 s each on 16 vCPUs (AMD EPYC, Intel Xeon).", "r²SCAN optical spectrum in VASP, 4 runs (100 atoms): 697 to 1,085 s each on 16 vCPUs (AMD EPYC, Intel Xeon).", "r²SCAN response to a field in VASP (100 atoms): 1,621 s on 16 vCPUs (Intel Xeon).", "r²SCAN+rVV10 force constants in VASP (100 atoms): 823 s on 16 vCPUs (Intel Xeon)."]}